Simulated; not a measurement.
{"formula": "HfZr5N3", "space_group": "Cmmm", "property": "plasma frequency and Fermi velocity", "method": {"name": "r²SCAN", "program": "The DFT code and BoltzTraP2 26.3.1", "known_error": "In our tests on 28 metals, its plasma frequencies missed the measured ones by 13% in the median and were mostly too high, most of all in the magnets Fe and FeSn, at 1.7 and 2.6 times the measured."}, "notes": ["BoltzTraP2 interpolated the bands from 2204 irreducible k-points. The sums over the Fermi surface are at 300 K, without spin–orbit coupling. The plasma frequency is Drude's, unscreened. All electrons are taken to have one mean free path λ, which isn't calculated. Correlations that make electrons heavier are left out."], "structure": {"cell": {"a": 7.662, "b": 22.836, "c": 3.294}, "sites": [["Hf", "4i", 0, 0.0984, 0], ["Zr", "4h", 0.2039, 0, 0.5], ["Zr", "4i", 0, 0.2341, 0], ["Zr", "4i", 0, 0.4321, 0], ["Zr", "8q", 0.2038, 0.3336, 0.5], ["N", "2a", 0, 0, 0], ["N", "2c", 0.5, 0, 0.5], ["N", "4i", 0, 0.333, 0], ["N", "4j", 0, 0.1646, 0.5]], "relaxed_in": "r²SCAN", "starting_structure": "a calculated one from the Alexandria database"}, "values": {"plasma_frequency_eV": 3.79, "rms_fermi_velocity_1e5_m_per_s": 4.58, "resistivity_times_mean_free_path_1e-16_ohm_m2": 16.1, "lowest_plasma_frequency_eV": 2.9, "highest_plasma_frequency_eV": 5.06, "resistivity_times_mean_free_path_along_best_axis_1e-16_ohm_m2": 9.02, "resistivity_times_mean_free_path_along_worst_axis_1e-16_ohm_m2": 27.7}, "ground_state": {"method": "r²SCAN", "program": "dft", "energy_above_hull_meV_per_atom": 2, "magnetic_order": "none"}, "notes_on_the_results": {"notes": ["The plasma frequency is 5.06 eV along c, 3.03 along a and 2.90 along b, with a root mean square of 3.79. On their own k-mesh, these sums have 0.42 states per eV and atom at the Fermi level.", "The resistivity times λ is 9.02 × 10⁻¹⁶ Ω m² along c, 25.2 along a and 27.7 along b, with a harmonic mean of 16.1."]}, "run_times": {"this_property": ["r²SCAN single point with band energies, 10 runs (18 atoms, 160 k-points): from 17 s (bands at 60 k-points) to 89 s (bands at 1,102 k-points) on 16 vCPUs (AMD EPYC), summing to 7.3 min.", "BoltzTraP2, band interpolation and Boltzmann transport, 5 runs (18 atoms, 12 bands): from 4 s (130 irreducible k-points) to 40 s (2,204 irreducible k-points) on 4 vCPUs (AMD EPYC), summing to 62 s.", "Together these used 2.0 vCPU-hours."]}}